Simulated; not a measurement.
{"property": "capture of carriers at a defect's level", "host": "silicon", "formula": "Si", "space_group": "Fd-3m", "defect": "B on a site of Si next to In on a site of Si", "symbol": "B_Si–In_Si", "level": "(0/-1)", "series": ["Capture at the levels of B_Si–In_Si in silicon", "Capture at the (0/-1) level of B_Si in silicon, alone and with a neighbouring defect", "Capture at the (0/-1) level of In_Si in silicon, alone and with a neighbouring defect"], "method": "Every value is calculated by DFT, and not measured, in our plane-wave PAW DFT code. Each is under its method's name: the screened hybrid HSE06; DD-r²SCAN, which is r²SCAN with a share of 1/ε∞ = 0.089 of unscreened exact exchange; the middle-range hybrid HISS; or plain r²SCAN, whose gap is too narrow. The cell has 216 sites, on r²SCAN's lattice, with a shifted 2×2×2 k-mesh and smooth cutoffs centred on 300 eV (HSE06 and HISS) and 360 eV (DD-r²SCAN and r²SCAN). Each charge's start came from a search of many sites, shapes and spins in r²SCAN and HSE06, on an earlier build. HSE06 relaxed those starts. To find two states that a downhill path joins, one charge's structure is then given the other charge and relaxed. Each method relaxed both states at those spins, and followed each along the line through the minima, with closed shells kept unpolarised. Lower electronic states were searched for at both minima's structures, and not at the other points. The points take a looser SCF tolerance than the default, which moved a test's energy by under 0.2 meV. Where the carrier leaves its orbital on the defect, the difference of the two curves is extended as a straight line. Levels have Kumagai and Oba's correction (Phys. Rev. B 89, 195205), and count from that method's own band edges. Cross-sections follow Alkauskas, Yan and Van de Walle (Phys. Rev. B 90, 075202), on each method's anharmonic curves. All take HSE06's electron–phonon coupling with the bands within 26 meV of the edge, uncorrected for the cell's charge, and a point charge's Sommerfeld factor at HSE06's harmonic mean mass. That analysis is by our own code. There is no spin–orbit coupling, dispersion term, vibrational entropy or narrowing of the gap by vibrations.", "lab_check": {"result": "This kind missed most of the marks that were set before it was compared with measurements. Only its levels passed. The figures are HSE06's, mostly for Si, Ge and GaN, and no gate oxide or silicon nitride was checked.", "levels": "Passed in HSE06 and DD-r²SCAN, and missed in the other two. 55 of 57 were found, and missed by 0.13 eV on average (10% of the gap), and by up to 0.67. DD-r²SCAN's missed by 0.13, HISS's by 0.18 and r²SCAN's by 0.28. Differences within a host missed by 0.14 eV, which is 90% of their mean size, though those over 0.2 eV had the right sign in 93% of pairs. The only three in oxides (Ga₂O₃ and ZnO) were all about 0.4 eV too shallow (34 to 71% of their depth). HSE06's gaps of GaN and AlN are 8% too narrow, and the other hybrids' 5 to 16% too wide. Oxides' gaps may be further off.", "relaxation_energies": "Missed. 20 were too large by 0.17 eV on average (53% of the measured mean), as an offset and not a factor, and the other hybrids' were larger still. In GaN about 0.07 eV of that comes from how the measured ones are defined. Changes within a host were good to 28%, and those over 0.1 eV had the right sign in 96% of pairs. Ten phonon energies were 37% too low, largely as they leave out the ions beyond the cell.", "light": "Missed. All 16 energies were too low, by 0.45 eV on average (17%; DD-r²SCAN's missed by 12% and HISS's by 11%) and by up to 1.3 in ZnO, though changes over 0.2 eV within a host all had the right sign. Ten widths in GaN were within 11% on average, but their order was unreliable.", "cross_sections": "Missed badly. 30 of 44 got a value. The 16 that release under three times their relaxation energy were off by a median factor of 10, and by up to 10⁵. The other 14 were off by a median factor of about 6,000, and by up to 10¹⁰ or more, nearly all too low, as were all 7 at attractive centres.", "barriers": "Missed. The cross-sections' own had a value for only 11, which missed by 0.02 eV on average, or as much as their size. Of the 16 classical barriers on the curves, 8 were under 0.1 eV, and the rest were 0.12 to 2.3 eV. So a high barrier or a small cross-section here doesn't show that the real capture is slow."}, "known_error": "A random sample, of 69 levels of 25 defects, was repeated in HSE06 in a cell about twice as large, at one k-point. In gaps over 2 eV the levels moved by 0.3% of the gap on average, the relaxation energies by 1.5% of their mean and the barriers by 5% of theirs. In narrower gaps those were 1.3%, 7% and 27%, the last mostly in a few cases. Cross-sections typically moved under twofold, but at worst by over 10⁵ (in Ge). By the later, fuller set of those repeats, about one in nine distances between the minima, and one in seven Huang–Rhys factors, moved by 10% or more. Searching 26 crossings in all coordinates changed their barriers by about 20% of their mean, and lowered 5 by over 0.1 eV. In a small cell, VASP's HSE06 repeated 172 sums of the two relaxation energies to 0.3% of their mean in the wider gaps, and to 0.5% in the narrower. In one more it ended in another electronic state, and was 55% higher. A barrier that rests on an extended curve is rough. Searching 61 defects again, with three times the random moves, found a lower state at 7 of their 183 stable charges (4%).", "definitions": "Q is the mass-weighted distance along the straight line from the higher charge's minimum (x = 0) to the lower's (x = 1). A charge's relaxation energy is its energy at the other's structure above its own minimum. Its phonon energy is from the cell's curvature along Q about that minimum, and its Huang–Rhys factor counts the phonons in its relaxation. A barrier on the curves is the least classical energy at which the two states meet, with the carrier at its band's edge. Tunnelling or a crossing off the line can make a real activation energy far lower, and a repulsive centre's field adds to it. Marcus's is (released − λ)²/4λ, for the mean relaxation energy λ, where the two are within twofold. A capture is inverted if it releases more than the final charge's relaxation energy. Light's energies are vertical ones, between the level and that band's edge. They're given where they lie in the gap and both charges keep the carrier on the defect, and don't show that it glows. A width is at half height, for a Gaussian. It takes one vibration along the line for all those in the cell, and so is narrower than they would give wherever soft and stiff ones both take part. A cross-section is for direct capture by many phonons alone, into one final structure, and is the coefficient over √(3kT/m), with the density-of-states mass. It leaves out capture through excited or hydrogen-like states, other vibrations, Auger capture and light, so a real one can be far larger. The carrier is taken to be in its band, though many oxides trap holes by themselves. A host's atom between the sites, with an empty site beside it, has sometimes just swung aside by about 1 Å, with its bonds whole. A small v is a vacancy.", "notes_with_values_in_HSE06_unless_they_name_another_method": ["Some of these results are doubtful; see the notes after them."], "band_gap_eV": {"HSE06": 1.14, "DD-r²SCAN": 1.15, "HISS": 1.42, "r²SCAN": 0.77}, "level_above_valence_band_eV": {"HSE06": 0.24, "DD-r²SCAN": 0.21, "HISS": 0.37}, "distance_between_the_minima_u½Å": {"HSE06": 1.97, "DD-r²SCAN": 1.42, "HISS": 3.23}, "longest_move_of_an_atom_Å": {"HSE06": 0.17, "DD-r²SCAN": 0.11, "HISS": 0.28}, "states": [{"charge": 0, "net_spin_μB": 0, "structure_in_HSE06": "One B lies 0.46 Å from a 4-fold site of Si, with 3 Si at 2.04 Å. One In lies on a 4-fold site of Si, with 3 Si at 2.54 Å and 1 B at 2.75 Å. Those two atoms are 2.75 Å apart.", "relaxation_energy_eV": {"HSE06": 0.11, "DD-r²SCAN": 0.07, "HISS": 0.2}, "phonon_energy_meV": {"HSE06": 15, "DD-r²SCAN": 17, "HISS": 13}, "Huang_Rhys_factor": {"HSE06": 7.3, "DD-r²SCAN": 4.3, "HISS": 16.0}}, {"charge": -1, "net_spin_μB": 1, "structure_in_HSE06": "One B lies 0.34 Å from a 4-fold site of Si, with 3 Si at 2.04 Å and 1 In at 2.46 Å. One In lies on a 4-fold site of Si, with 1 B at 2.46 Å and 3 Si at 2.55 Å. Those two atoms are 2.46 Å apart.", "relaxation_energy_eV": {"HSE06": 0.17, "DD-r²SCAN": 0.12, "HISS": 0.31}, "phonon_energy_meV": {"HSE06": 21, "DD-r²SCAN": 23, "HISS": 19}, "Huang_Rhys_factor": {"HSE06": 8.1, "DD-r²SCAN": 5.0, "HISS": 17.0}}], "electron_capture": {"reaction": "B_Si–In_Si(0) + e⁻ → B_Si–In_Si(-1)", "centre": "neutral", "energy_released_eV": {"HSE06": 0.9, "DD-r²SCAN": 0.94, "HISS": 1.05}, "barrier_rests_on_an_extended_curve_in": "HSE06, DD-r²SCAN and HISS", "barrier_on_the_curves_eV": {"HSE06": "0.6 to 1.2, by where the extension begins", "DD-r²SCAN": "1.0 to 1.6, by where the extension begins", "HISS": "0.4 to 1.9, by where the extension begins"}, "Marcus's_barrier_eV": {"HSE06": 1.04, "DD-r²SCAN": 1.87, "HISS": 0.62}, "emitted_light_eV": {"HSE06": 0.73, "DD-r²SCAN": 0.82, "HISS": 0.74}, "its_width_at_0_K_eV": {"HSE06": 0.14, "DD-r²SCAN": 0.13, "HISS": 0.16}, "absorbed_light_that_frees_the_carrier_eV": {"HSE06": 1.01, "DD-r²SCAN": 1.01, "HISS": 1.24}, "no_cross_section": "The curves give none."}, "hole_capture": {"reaction": "B_Si–In_Si(-1) + h⁺ → B_Si–In_Si(0)", "centre": "attractive", "energy_released_eV": {"HSE06": 0.24, "DD-r²SCAN": 0.21, "HISS": 0.37}, "barrier_rests_on_an_extended_curve_in": "HSE06, DD-r²SCAN and HISS", "barrier_on_the_curves_eV": {"HSE06": 0.08, "DD-r²SCAN": 0.11, "HISS": 0.09}, "Marcus's_barrier_eV": {"HSE06": 0.02, "DD-r²SCAN": 0.03, "HISS": 0.01}, "emitted_light_eV": {"HSE06": 0.13, "DD-r²SCAN": 0.13, "HISS": 0.18}, "its_width_at_0_K_eV": {"HSE06": 0.09, "DD-r²SCAN": 0.08, "HISS": 0.1}, "absorbed_light_that_frees_the_carrier_eV": {"HSE06": 0.41, "DD-r²SCAN": 0.32, "HISS": 0.68}, "doubts_on_the_cross_section": "A value over 7.5e-14 cm² passes what s-wave scattering allows at 300 K, so it only shows that the capture is very fast.", "direct_multiphonon_cross_section_at_300_K_cm²": {"HSE06": 9.7e-14, "DD-r²SCAN": 4.2e-14, "HISS": 1.1e-13}, "its_range_among_the_hybrids_in_decades": 0.4, "in_HSE06": {"coupling_eV_per_u½Å": 0.034, "coupling_taken_at": "B_Si–In_Si(0)", "Sommerfeld_factor_at_300_K": 6.9, "coefficient_at_300_K_cm³_per_s": 1.5e-06, "cross_section_cm²": {"150 K": 7.8e-14, "450 K": 1.1e-13}, "its_activation_energy_near_300_K_eV": 0.01}}, "agreement_between_methods": {"the_level_lies": {"in the gap's lower half": "HSE06, DD-r²SCAN and HISS"}, "the_electron's_capture_is": {"inverted": "HSE06, DD-r²SCAN and HISS"}, "the_hole's_capture_is": {"inverted": "HSE06, DD-r²SCAN and HISS"}, "range_of_λ_among_the_hybrids_as_percent_of_its_mean": 97}, "atoms_in_HSE06": {"orbital_that_takes_the_carrier": "By Löwdin's projections at x = 0.5 and one k-point, which can make like atoms differ, it has 24% on B1 (mostly p) and 12% on In1 (mostly p), and 14% on the half of the atoms that is furthest from the defect.", "bonds_and_near_distances_that_change_most_Å_from_0_to_-1": ["B1–In1 2.752 → 2.463", "Si2–Si7 2.415 → 2.388", "Si8–Si3 2.415 → 2.388", "Si9–Si1 2.415 → 2.388", "Si4–In1 2.536 → 2.554", "Si6–In1 2.536 → 2.554"], "columns": "atom | place at x = 0, in Å from the defect's middle | move to x = 1, in Å | moments at x = 0 and 1, in μB", "nearest_atoms": ["B1 | -0.79 0.79 0.79 | 0.07 -0.07 -0.07 | 0.00 0.23", "In1 | 0.79 -0.79 -0.79 | -0.10 0.10 0.10 | 0.00 0.15", "Si1 | -1.76 -0.72 1.76 | 0.00 0.03 0.00 | 0.00 0.04", "Si2 | 0.72 1.76 1.76 | -0.03 0.00 0.00 | 0.00 0.04", "Si3 | -1.76 1.76 -0.72 | 0.00 0.00 0.03 | 0.00 0.04", "Si4 | 2.25 0.68 -2.25 | -0.01 -0.05 0.01 | 0.00 0.02", "Si5 | 2.25 -2.25 0.68 | -0.01 0.01 -0.05 | 0.00 0.02", "Si6 | -0.68 -2.25 -2.25 | 0.05 0.01 0.01 | 0.00 0.02", "Si7 | -0.53 3.23 3.23 | 0.01 0.00 0.00 | 0.00 0.04", "Si8 | -3.23 3.23 0.53 | 0.00 0.00 -0.01 | 0.00 0.04", "Si9 | -3.23 0.53 3.23 | 0.00 -0.01 0.00 | 0.00 0.04"]}, "curves_in_HSE06": {"columns": "x | Q in u½Å | the cell's energy in eV above its own minimum, of B_Si–In_Si(0) | of B_Si–In_Si(-1). Brackets mark a point that the curve leaves out, as one charge's electrons are changing their state there or before it, and a dash one that wasn't obtained.", "points": ["-4.60 | -9.07 | 2.606 | –", "-3.47 | -6.84 | 1.418 | (2.271)", "-2.36 | -4.66 | 0.625 | (1.405)", "-1.17 | -2.31 | 0.144 | 0.671", "0.00 | 0.00 | 0.000 | 0.171", "0.25 | 0.49 | 0.006 | 0.101", "0.50 | 0.99 | 0.026 | 0.047", "0.75 | 1.48 | 0.059 | 0.012", "1.00 | 1.97 | 0.107 | 0.000", "1.85 | 3.65 | (0.333) | 0.191", "2.45 | 4.83 | (0.670) | 0.531", "3.23 | 6.38 | – | 1.888", "3.46 | 6.83 | – | 2.634"]}, "host_crystal": {"primitive_cell_Å": ["0.0000 2.7221 -2.7221", "-2.7221 -2.7221 0.0000", "0.0000 2.7221 2.7221"], "supercell_matrix": [[-3, -6, -3], [-3, 0, 3], [-3, 0, -3]], "nearest_image_Å": 16.3, "means_over_directions_in_HSE06": {"optical_permittivity": 11.22, "static_permittivity": 11.2}, "masses_of_one_band_and_valley_in_HSE06": {"electron": {"density_of_states": 0.32, "harmonic_mean": 0.26}, "hole": {"density_of_states": 0.57, "harmonic_mean": 0.22}}}, "notes_on_the_results": {"notes_with_values_in_HSE06_unless_they_name_another_method": ["In the search for starts B_Si–In_Si(0) had another spin within 0.1 eV, so its spin is undecided.", "In HSE06, DD-r²SCAN and HISS the range of the electron's barrier includes an extension from a point at which two orbitals seem to mix, which tends to be too high.", "In r²SCAN a carrier spread over the cell on relaxing, so there are no values."]}, "run_times": ["HSE06 relaxation and search for lower electronic states in our DFT code, 3 runs (216 atoms): 25 to 31 s each on one H200.", "HSE06 in our DFT code: both charges' relaxations, the points of both curves, and the searches for lower electronic states (216 atoms): 241 s on one H200.", "HSE06 relaxation of the perfect supercell, and band edges in the primitive cell, in our DFT code (216 atoms): 23 s on one H200.", "HSE06 electron–phonon couplings with the band edges in our DFT code (216 atoms): 187 s on one H200.", "DD-r²SCAN in our DFT code: both charges' relaxations, the points of both curves, and the searches for lower electronic states (216 atoms): 416 s on one H200.", "DD-r²SCAN relaxation of the perfect supercell, and band edges in the primitive cell, in our DFT code (216 atoms): 19 s on one H200.", "HISS in our DFT code: both charges' relaxations, the points of both curves, and the searches for lower electronic states (216 atoms): 290 s on one H200.", "HISS relaxation of the perfect supercell, and band edges in the primitive cell, in our DFT code (216 atoms): 29 s on one H100.", "r²SCAN in our DFT code: both charges' relaxations, the points of both curves, and the searches for lower electronic states (216 atoms): 2,016 s on 32 vCPUs (AMD EPYC).", "r²SCAN relaxation of the perfect supercell, and band edges in the primitive cell, in our DFT code (216 atoms): 34 s on 32 vCPUs (AMD EPYC)."]}